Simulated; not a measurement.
{"formula": "Pd6In2Te", "space_group": "P-62m", "property": "orbital make-up of the electronic states", "method": {"name": "r²SCAN, with Löwdin's projections of the states", "program": "our DFT code", "known_error": "In our tests on 61 crystals, our DFT code and VASP agreed within 0.05 eV on a centre and 1 point on a share nine times in ten, but another choice of orbitals often changes a share by 10 to 60% of itself, and typically moves a centre by 0.1 eV, or by 0.3 for an early metal's d and 0.7 for a metal's p."}, "notes": ["Our DFT code projects the states on free atoms' orbitals, made orthogonal by Löwdin's method, and our own script averages over energy, so counts and shares are approximate.", "A shell's centre is the mean energy of the middle 80% of its filled states, over all its element's atoms, and its marks are the means around their 10% and 90% points. Its count includes its share of the bonds, so a formally empty shell has one too.", "Energies are from the Fermi level, and states are counted down to −12 eV, or −17 for In 5s, In 5p, Te 5s and Te 5p. A shell may have gaps between its marks, so its centre is a mean and needn't be a level. Weight in a distant band can pull a mark far out, and the centre too.", "Densities of states are of both spins, and are converged to about 5%, except beside narrow peaks and in dips. Those at the Fermi level are averaged over about 0.1 eV, so beside a steep edge they take in its tail.", "The rest of the states lies in shells that aren't named, such as most elements' outer s, or in no orbital, as between the atoms. Most metals' empty p shells aren't projected on, so their neighbours' counts and shares take in part of that weight.", "These states are calculated without spin–orbit coupling, which would split In 5p and Te 5p."], "structure": {"cell": {"a": 7.337, "c": 3.346}, "sites": [["Pd", "3f", 0.2835, 0, 0], ["Pd", "3g", 0.6172, 0, 0.5], ["In", "2c", "1/3", "2/3", 0], ["Te", "1b", 0, 0, 0.5]], "relaxed_in": "r²SCAN", "starting_structure": "a calculated one from the Alexandria database"}, "values": {"filled_shells": {"Pd 4d": {"electrons_per_atom": 9.4, "centre_eV": -2.79, "lower_mark_eV": -4.6, "upper_mark_eV": -1.4}, "In 5s": {"electrons_per_atom": 1.1, "centre_eV": -6.08, "lower_mark_eV": -7.9, "upper_mark_eV": -1.4}, "In 5p": {"electrons_per_atom": 2.0, "centre_eV": -3.33, "lower_mark_eV": -6.1, "upper_mark_eV": -0.7}, "Te 5s": {"electrons_per_atom": 1.7, "centre_eV": -12.74, "lower_mark_eV": -14.0, "upper_mark_eV": -4.4}, "Te 5p": {"electrons_per_atom": 3.9, "centre_eV": -5.2, "lower_mark_eV": -7.1, "upper_mark_eV": -1.0}}, "states_at_the_fermi_level_per_eV_per_atom": 0.22, "mean_states_per_eV_per_atom_in_ranges_from_the_fermi_level": {"−1.5 to 0 eV": 0.62, "−0.3 to 0 eV": 0.26, "0 to 0.3 eV": 0.2, "0 to 1.5 eV": 0.3}, "shares_at_the_fermi_level_percent": {"Pd 4d": 47, "In 5p": 19, "Te 5p": 15, "In 5s": 8, "Te 5s": 2, "the rest": 9}, "states_at_the_fermi_level_per_eV_per_atom_of_its_element": {"Pd 4d": 0.16, "In 5s": 0.079, "In 5p": 0.19, "Te 5s": 0.043, "Te 5p": 0.31}}, "ground_state": {"method": "r²SCAN", "program": "our DFT code", "energy_above_hull_meV_per_atom": 65, "magnetic_order": "none"}, "notes_on_the_results": {"notes": ["Within 1.5 eV of the Fermi level the density of states, per eV and atom and averaged over about 0.1 eV, is highest (2.02) at the lower end of that range. Within 1.5 eV of the Fermi level it is lowest (0.19) at +0.20 eV."]}, "run_times": {"this_property": ["Our DFT code, r²SCAN single point with density of states (9 atoms, 396 k-points, 2,420-point k-mesh for the density of states): 21 s on 16 vCPUs (AMD EPYC)."]}}